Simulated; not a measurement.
{"step": "Rh(C2H5)(PF3)2* → Rh(C2H4)(PF3)2* + H*", "face": "RhAl(110)", "about": "Part of a network of reactions for the thermal atomic layer deposition of RhAl on itself. The slab was cut from the crystal at rev-vdW-DF2's lattice (a = 2.990 Å), and is 6.4 Å thick, with its lowest 50% of atoms held and Al and Rh outermost. In rev-vdW-DF2 it had the lowest surface energy of 8 endings of 5 low-index faces that aren't polar, each in its smallest cell, at chemical potentials midway between those of the film's equilibria with its two neighbouring solids. In rev-vdW-DF2's tests of this slab with Cl, CO and an adatom, a finer k-mesh than the energies' moved an energy of adsorption by up to 0.04 eV (2.3%), a wider cell (where the site was the same) by 0.009 eV (0.5%), and more held layers by 0.06 eV (3.7%), where the percentages are of those energies' mean size.", "method": "Plane-wave PAW DFT in our DFT code. rev-vdW-DF2 made the structures and vibrations, from starts that learned potentials proposed, and r²SCAN+rVV10, optB88-vdW and RPBE are single points on those structures. optB88-vdW is close kin to rev-vdW-DF2, so their agreement shows little, and RPBE has no dispersion, so it binds large fragments too weakly. A star marks what is adsorbed. Each fragment is alone in its cell on a clean face, where a film that grows is crowded and rough. Energies are electronic, with no zero-point energy unless they say so. The slab is Al56Rh56, with its lowest 56 atoms held, in a cell of 1.77 nm² by 25 Å, with a dipole correction. Its k-mesh is 2×2 shifted for structures and 2×2 shifted for energies, which are extrapolated from a Gaussian smearing of 0.2 eV. Each energy had a search for lower electronic states. rev-vdW-DF2's also tested for a magnet, and the other methods have spin only where it found one. Wavenumbers are with the slab held still, so by the reduced mass the stretch of a bond to one of its atoms is too low, by up to about half where that atom is much the lighter. Reactants and products are each at their lowest found, and apart, from runs that aren't among those timed here. Atoms count as bonded within 1.22 times the sum of their covalent radii plus 0.1 Å, and hollows of different stacking aren't told apart.", "search": "The learned potential PET-MAD began 18 scans and 40 guesses with the bonds half made, and refined the lowest, which it also tried at 24 other places. Another learned potential climbed from 32 copies of the lowest tops. DFT tried 2 of the lowest paths, and a lower one may exist. Moves between sites and conformers are taken to be faster than the step. One calculator jumped between all these structures, which is the likely cause of any warning on its trajectory's energy.", "known_errors": ["Against 15 barriers of small molecules on Ru, Rh, Ir and NiAl, derived from measurements (three are those of functionals that match molecular beams, one of them RPBE), the mean absolute error was 0.41 eV (46% of the mean size) in rev-vdW-DF2, 0.50 (55%) in r²SCAN+rVV10, 0.35 (39%) in optB88-vdW and 0.16 (18%) in RPBE. On average rev-vdW-DF2 put the 7 from the gas 0.56 eV (77%) too low, the 5 splittings on the surface 0.29 eV (31%) too low and the 3 recombinations 0.28 eV (22%) too high. In rev-vdW-DF2, 29 differences between them of over 0.2 eV (0.87 on average) were 58% off, and 86% had the right sign. So rev-vdW-DF2 missed our pass mark (0.2 eV and 25%, with differences under 50% off and 85% right in sign). RPBE met it. Trends between faces are barely tested. No measured case had a halogen, a precursor or a large ligand, or was on Mo or a silicide.", "In all 26 whole reactions that were checked against tabulated enthalpies (of metal halides, carbonyls and RuO₄), all four methods put the way from the gaseous precursor to the film too far uphill, by a mean 1.6 to 1.9 eV a molecule (47% to 57% of the mean size). Their spread doesn't show this error, and how it's shared among the steps is unknown.", "A random 162 steps were searched again on PET-MAD alone, about three times as hard and from another seed. In rev-vdW-DF2 its top was over 0.1 eV lower (about 14% of a typical barrier) in 24, and that much higher in 11. Only 10 of the lower ones were converged saddles that lead to the products, and those were at most 0.5 eV lower.", "As a test of the program alone, VASP made r²SCAN+rVV10 single points on the same structures for 1099 steps of smaller fragments without spin. Its barriers differed from our DFT code's by a mean 0.004 eV (0.6% of their mean size), and by at most 0.03."], "outcome": "The top is a saddle that was converged on DFT's forces, with a negative curvature along its mode. DFT relaxations from its two sides gave the structures before and after it. Those could stop at 0.05 eV/Å, so either may be a shelf and no true minimum.", "top_above_the_reactants_eV": {"rev-vdW-DF2": 0.75, "r²SCAN+rVV10": 0.77, "optB88-vdW": 0.86, "RPBE": 0.91, "range": "0.16 eV, 19% of their mean size (0.11 eV without RPBE)"}, "reaction_energy_eV": {"rev-vdW-DF2": -0.34, "r²SCAN+rVV10": -0.39, "optB88-vdW": -0.28, "RPBE": -0.27, "range": "0.12 eV, 38% of their mean size (0.11 eV without RPBE)", "signs": "agree"}, "rates": {"about": "By transition-state theory, at kT/h over the highest in free energy of the top and the two sides, with no tunnelling, diffusion or count of equivalent paths. Where two fragments meet, a constant is per site, and is to be multiplied by both coverages. The adsorbate's atoms vibrate harmonically on a rigid slab, with imaginary modes and those under 50 cm⁻¹ raised to that, which understates the entropy of what is loosely bound.", "°C": [200, 300, 400], "forward": {"rev-vdW-DF2_zero_point_change_to_the_top_eV": -0.17, "rev-vdW-DF2_prefactor_over_the_top_at_300_°C_per_s": "3.0e+12", "log10_rate_constant_per_s": {"rev-vdW-DF2": [6.2, 7.4, 8.2], "r²SCAN+rVV10": [5.9, 7.1, 8.0], "optB88-vdW": [5.1, 6.4, 7.4], "RPBE": [4.5, 5.9, 7.0], "range": [1.7, 1.5, 1.2], "range_without_RPBE": [1.1, 1.0, 0.8]}}, "backward": {"rev-vdW-DF2_zero_point_change_to_the_top_eV": -0.05, "rev-vdW-DF2_prefactor_over_the_top_at_300_°C_per_s": "3.9e+12", "log10_rate_constant_per_s": {"rev-vdW-DF2": [1.5, 3.5, 4.9], "r²SCAN+rVV10": [0.6, 2.7, 4.2], "optB88-vdW": [1.0, 3.1, 4.5], "RPBE": [0.5, 2.6, 4.1], "range": [1.0, 0.9, 0.8], "range_without_RPBE": [0.9, 0.8, 0.7]}}}, "in_rev-vdW-DF2": {"apart": {"Rh(C2H5)(PF3)2*": "Rh to 2 Al and 2 Rh", "Rh(C2H4)(PF3)2*": "Rh to 2 Al and 2 Rh; P to 1 Rh", "H*": "H to 1 Al and 2 Rh"}, "along_the_path": {"before": {"eV_against_the_top_on_the_structures_mesh": -0.75, "parting_C5–H7_Å": 1.12, "bonded": "Rh to 2 Al and 2 Rh"}, "top": {"eV_against_the_top_on_the_structures_mesh": 0.0, "parting_C5–H7_Å": 1.61, "bonded": "Rh to 2 Al and 2 Rh; C to 1 Rh; H to 1 Rh"}, "after": {"eV_against_the_top_on_the_structures_mesh": -0.3, "parting_C5–H7_Å": 2.39, "bonded": "Rh to 2 Al and 2 Rh; C to 1 Rh; H to 1 Al and 2 Rh"}}, "at_the_top": {"bonds_to_the_slab_Å": {"Rh1–Al(s)": [2.48, 2.51], "Rh1–Rh(s)": [2.85, 2.94], "C5–Rh(s)": [2.4], "H7–Rh(s)": [1.72]}, "own_bonds_Å": {"Rh1–C2": 2.28, "C2–C5": 1.48, "Rh1–P10": 2.19, "F9–P10": 1.58, "P10–F11": 1.59, "P10–F12": 1.59, "Rh1–P14": 2.2, "F13–P14": 1.59, "P14–F15": 1.59, "P14–F16": 1.59}, "bader_charge_e": -0.95, "bader_charges_e": {"Rh1": -0.68, "C2": -0.12, "C5": -0.14, "F9": -0.81, "P10": 2.37, "F11": -0.79, "F12": -0.81, "F13": -0.81, "P14": 2.38, "F15": -0.79, "F16": -0.81}, "work_function_eV": {"clean": 5.02, "with_it": 5.09}, "d_band_centre_of_the_bonded_atoms_when_clean_eV": -1.62, "largest_move_of_a_slab_atom_Å": 0.16, "wavenumbers_cm-1": "948i 32 35 37 44 45 64 75 98 115 125 163 181 189 195 213 232 263 279 285 320 335 356 367 383 477 490 499 563 683 769 773 782 796 804 816 909 990 1020 1052 1202 1381 1420 1482 2948 2959 3014 3042", "structure_Å": "Rh1 0.00 0.00 1.85; C2 -1.25 -1.67 2.78; H3 -2.28 -1.34 2.58; H4 -1.00 -1.52 3.85; C5 -0.98 -3.04 2.33; H6 -0.16 -3.55 2.84; H7 0.04 -2.91 1.08; H8 -1.87 -3.70 2.31; F9 -0.74 3.05 3.04; P10 -1.11 1.51 2.99; F11 -1.00 1.28 4.56; F12 -2.69 1.64 2.98; F13 3.14 -0.17 2.95; P14 1.66 -0.72 3.10; F15 1.52 -0.45 4.66; F16 2.03 -2.27 3.24; Al(s) 1.33 0.85 -0.06; Al(s) -1.27 -0.91 -0.11; Rh(s) 1.25 -1.80 -0.11; Rh(s) -1.22 1.68 -0.10; Rh(s) -1.14 -3.49 -0.02"}}, "notes": ["Whatever has over nine atoms other than H is in a wider cell than the rest. Each energy is taken against its own cell's clean slab."], "run_times": ["a search for a fragment's poses with the learned potential PET-MAD (128 atoms): 1,557 s on 16 vCPUs (Intel Xeon).", "a search for a step's saddles with the learned potential PET-MAD (128 atoms): 1,710 s on 16 vCPUs (Intel Xeon).", "rev-vdW-DF2 search for a saddle and its ends in our DFT code, with the learned potential PET-MAD choosing the steps, 2 runs (128 atoms): 1,475 to 2,020 s each on 16 vCPUs (AMD EPYC, Intel Xeon).", "rev-vdW-DF2 relaxation of a slab in our DFT code (112 atoms): 67 s on 16 vCPUs (AMD EPYC).", "rev-vdW-DF2 single point on a slab in our DFT code, with a search for lower electronic states, 3 runs (112 to 128 atoms): 44 to 496 s each on 16 vCPUs (AMD EPYC).", "r²SCAN+rVV10 single point on a slab in our DFT code, with a search for lower electronic states, 2 runs (112 to 128 atoms): 207 to 740 s each on 16 vCPUs (AMD EPYC, Intel Xeon).", "optB88-vdW single point on a slab in our DFT code, with a search for lower electronic states, 2 runs (112 to 128 atoms): 50 to 58 s each on 16 vCPUs (AMD EPYC).", "RPBE single point on a slab in our DFT code, with a search for lower electronic states, 2 runs (112 to 128 atoms): 39 to 45 s each on 16 vCPUs (AMD EPYC).", "searches for saddles and their ends with a learned potential, and not DFT (128 atoms): 30 s on one shared H100.", "rev-vdW-DF2 force constants of an adsorbate by finite differences in our DFT code, 3 runs (128 atoms): 904 to 1,505 s each on 16 vCPUs (AMD EPYC, Intel Xeon)."]}